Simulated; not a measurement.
{"title": "On bare Cu₂O(111), SF₄ hands one F to one Cu atom, while the rest of it bonds to an O atom", "sort": "barrier of a ligand's transfer to an oxide", "process": "A model of a step in thermal atomic layer etching. Materials and reagents are varied systematically, so this pair needn't be a known or workable etch.", "equation": "O* + SF₄ → O–SF₃* + F*", "notation": "A star marks what is bound to the surface. Each gas is the one written molecule, though some would condense or form dimers, as those of Al and Ga do strongly.", "surface": "bare Cu₂O(111). The reacting atom is one of the top Cu atoms, chosen for its low coordination. It starts with 1 O as neighbours. Only paths that hand the ligand to that atom were searched.", "series": [{"series": "On oxides, SF₄ hands one F to a metal atom, while the rest of it bonds to an O atom", "what_changes": "the surface", "here": "bare Cu₂O(111)"}, {"series": "On bare Cu₂O(111), a reagent hands one F to one Cu atom, while the rest of it bonds to an O atom", "what_changes": "the reagent", "here": "SF₄"}, {"series": "On bare Cu₂O(111), MF₄ hands one F to one Cu atom, while the rest of it bonds to an O atom", "what_changes": "the central atom M", "here": "S"}], "method": {"slab": "The slab was cut from the bulk crystal, with 4 trilayers, of which the lowest 2 are held. Its back is bare and relaxed. A search with a learned potential then led to a lower form of its top, which DFT confirmed and relaxed. For this record DFT relaxed all but the 48 held atoms of the slab's 96 (Cu₆₄O₃₂), in a periodic cell of 11.96 by 11.96 Å at 120° (1.24 nm²) that is 25 Å high.", "dft": "Plane-wave PAW DFT, with a cutoff of 570 eV (around which the plane waves fade out), the Γ point alone, Gaussian smearing of 0.02 eV and a dipole correction. Each gas is one molecule in a box, at the same cutoff. Structures were converged on r²SCAN+rVV10's own forces, to 0.03 eV/Å unless a doubt says otherwise, by our optimiser, in which a learned potential only chooses the next point. Each energy is then a single point with a search for lower electronic states, magnetic ones included. The values in HSE06-D3(BJ), rev-vdW-DF2 and RPBE are such single points on r²SCAN+rVV10's structures, and not those methods' own minima or saddles. RPBE has no dispersion term, so can put a state that dispersion binds, as it does a large adsorbed molecule, far too high.", "search": "Paths were searched with the potential PET-MAD (PET-MAD-S 1.6, learned from r²SCAN without spin), with D3(BJ) added. From 32 choices of reacting atoms it relaxed 273 poses with the bonds half made, tried to climb from 41 of them to saddles, and drove the bonds from 20 other starts, and found 31 paths, repeats included. The choices were of these sorts: S goes to a bridging O that isn't bonded to that Cu atom; S goes to a bridging O of the same Cu atom. 3 of the lowest paths were then tried in the DFT run that gave the path that was first chosen. A lower path, or another reaction altogether, may exist. Any barrier between the gas and the path's start wasn't searched for in DFT.", "zero_point_terms": "They are harmonic, from the vibrations of 13 atoms at and around the reacting bonds, with all the others held.", "warnings": "The optimiser's points go through the program's interface for dynamics, which can warn of a trajectory's energy whenever the search jumps to an unrelated structure. A real change of electronic state at a given structure shows against its single point, and is then listed as a doubt."}, "known_errors": ["This sort of step hasn't been checked against measurements on surfaces.", "A search with twice the effort and another seed led DFT to a highest saddle or a product over 0.1 eV lower in 8 of 28 repeated cases (by up to 1.19 eV), and to another sort of outcome in 3. On bare oxides alone, it found a lower one in 4 of 7. A finer k-mesh changed 14 cases' energies by 0.003 eV on average (0.4% of their mean size), and by at most 0.01.", "Molecules and crystals passed our check of the changes between like cases, against measured or tabulated enthalpies, which include the vibrations that these energies lack. r²SCAN+rVV10's mean errors, with their shares of the enthalpies' mean size, were 0.17 eV (5%) for 19 sublimations of halides, 0.10 eV (9%) for 13 gaseous dimers and adducts, 0.31 eV (33%) for 9 gas reactions that each exchange two to four F for Cl (half of it from InF₃ alone) and 0.33 eV (35%) for 4 reactions that form gaseous acetylacetonates. In the first two groups its values mostly lie above the enthalpies. On r²SCAN+rVV10's structures the four shares were 4, 8, 50 and 52% in HSE06-D3(BJ); 11, 10, 39 and 46% in rev-vdW-DF2; 43, 42, 41 and 53% in RPBE; 4, 5, 35 and 24% in ωB97M-V.", "Energies are electronic ones, extrapolated to no smearing, with no zero-point, thermal or entropy terms and no spin–orbit coupling. They hold for this slab and coverage, and the slab's size wasn't varied for this case.", "Products in which the halogen has also taken the site of one of the surface's O weren't sought, so the series leave out the few that turned up. "], "doubts": ["This is the stoichiometric face, whose singly bonded Cu atoms move easily. A face without them may be more stable, and wasn't tried.", "Some of these results are doubtful; see the notes after them."], "reacting_bonds": {"site_and_mechanism": "S goes to a bridging O that isn't bonded to that Cu atom", "bonds_to_form": ["F99–Cu80", "S97–O95"], "bonds_to_break": ["S97–F99"]}, "outcome": "No saddle was found on this path, and the barrier is unknown. The path's start and end are nearly one structure, at -1.00 eV from the reactants apart, and the way there wasn't calculated. ", "values": [{"quantity": "barrier", "definition": "No saddle was found, in r²SCAN+rVV10. The other methods didn't test that.", "eV": null}, {"quantity": "reaction energy", "definition": "The energy of the path's end less that of the reactants apart. It's negative where the step releases energy. The product is the minimum in which this path ends, and may not be the lowest.", "eV": {"r²SCAN+rVV10": -1.0, "HSE06-D3(BJ)": -0.92, "rev-vdW-DF2": -0.83, "RPBE": -0.13}, "agreement": "The slab's 3 methods with dispersion agree on the sign, and span 0.17 eV, or 17% of r²SCAN+rVV10's value. RPBE, without dispersion, has the same sign as r²SCAN+rVV10.", "zero_point_term_to_add_eV": {"r²SCAN+rVV10": 0.0}}, {"quantity": "reaction energy to the lowest product found", "definition": "The same equation's energy, to a product that DFT relaxed from a given start, which came from a separate calculation of how this gas splits on this face. No path to that product is given. This case's series take this value. Its route or site: S goes to a bridging O that isn't bonded to that Cu atom. In it Cu80 is bonded to F98, O72, Cu90, Cu81 and Cu61; O93 is bonded to S97, Cu85, Cu90 and Cu81; S97 is bonded to F99, O93, F101 and F100; F98 is bonded to Cu80.", "eV": {"r²SCAN+rVV10": -1.28, "HSE06-D3(BJ)": -1.14, "rev-vdW-DF2": -0.89, "RPBE": -0.12}, "agreement": "The slab's 3 methods with dispersion agree on the sign, and span 0.39 eV, or 30% of r²SCAN+rVV10's value. RPBE, without dispersion, has the same sign as r²SCAN+rVV10."}], "notes": ["DFT also converged a saddle of a proposed path, at -0.28 eV from the reactants apart, which isn't on the path that is given."], "states": {"about": "All of these are r²SCAN+rVV10's, unless a key names another method. An atom's number is its place in the cell, and a bonded neighbour is any atom within about 1.3 times the sum of the covalent radii, which at a saddle can be a mere contact. Energies count from the surface before the step, with any arriving gas far away. A slab's gap and edges are those of the whole thin slab at its k-points, surface states and underside included, so they aren't the material's own. Where a molecule has no bound empty level, its LUMO is a state of its box. The dipole is the whole cell's, and is positive where its positive end is on top.", "in_order": [{"state": "the surface before the step", "is": "a minimum", "bonded_neighbours_Å": {"Cu80": "O72 1.89, Cu81 2.40, Cu87 2.43, Cu61 2.48, Cu90 2.52", "O95": "Cu92 1.80, Cu87 1.80, Cu83 1.81"}, "bader_charges_e": {"Cu80": 0.33, "O95": -1.07}, "gap_eV": {"r²SCAN+rVV10": 0.86, "HSE06-D3(BJ)": 2.01}, "band_edges_from_the_vacuum_eV": {"r²SCAN+rVV10": {"highest_filled": -5.03, "lowest_empty": -4.17}, "HSE06-D3(BJ)": {"highest_filled": -5.62, "lowest_empty": -3.61}}, "dipole_e_Å": 0.13}, {"state": "the arriving gas", "is": "a molecule of SF₄", "lengths_Å": {"S97–F99": 1.66}, "bonded_neighbours_Å": {"S97": "F100 1.56, F101 1.56, F99 1.66, F98 1.66", "F99": "S97 1.66"}, "bader_charges_e": {"S97": 2.69, "F99": -0.66}, "homo_lumo_gap_eV": {"r²SCAN+rVV10": 5.68, "HSE06-D3(BJ)": 7.03}}, {"state": "the path's end", "is": "a minimum", "energy_eV": -1.0, "lengths_Å": {"F99–Cu80": 1.84, "S97–O95": 2.07, "S97–F99": 2.12}, "bonded_neighbours_Å": {"Cu80": "F99 1.84, O72 1.84, Cu92 2.79", "O95": "Cu92 1.84, Cu83 1.84, Cu87 1.87, S97 2.07", "S97": "F100 1.57, F98 1.60, F101 1.60, F99 2.12, O95 2.07", "F99": "Cu80 1.84, S97 2.12"}, "bader_charges_e": {"Cu80": 0.62, "O95": -1.07, "S97": 2.52, "F99": -0.67, "sum over the atoms from the gas": -0.18}, "gap_eV": {"r²SCAN+rVV10": 0.86, "HSE06-D3(BJ)": 1.96}, "dipole_e_Å": 0.05, "other_bonds_since_the_reactants": "Cu80–Cu81 parted"}]}, "structures": {"about": "Positions in Å of the reacting groups and the atoms that hold them, with the vacuum along +z. The minima and saddles are r²SCAN+rVV10's. The slab is periodic in its plane, so two bonded atoms may be printed a cell apart.", "the path's end": "O72 2.63 5.66 12.14; Cu80 2.57 5.46 13.97; Cu83 6.78 3.55 13.88; Cu87 4.09 3.09 13.64; Cu92 5.30 6.00 13.90; O95 5.22 4.28 14.54; S97 4.43 4.15 16.45; F98 5.77 3.41 16.92; F99 2.76 5.29 15.78; F100 5.05 5.57 16.64; F101 3.84 4.18 17.94"}, "notes_on_the_results": {"doubts": ["One of the potential's lowest adsorbed complexes reacted as DFT relaxed it, by this step or another, so there may be a way with no barrier."]}, "run_times": ["search for a molecule's low forms with the learned potential OrbMol-v2 (5 atoms): 15 s on 8 vCPUs (AMD EPYC).", "search for the step's paths with the learned potential PET-MAD and D3(BJ) (101 atoms): 3,176 s on 16 vCPUs (AMD EPYC).", "r²SCAN+rVV10 relaxation, with the learned potential PET-MAD choosing the steps, 12 runs (96 to 101 atoms): 44 to 260 s each on 16 vCPUs (AMD EPYC, AMD EPYC 9755, Intel Xeon, Intel Xeon 6975P-C).", "r²SCAN+rVV10 single point, with a search for lower electronic states, 16 runs (96 to 101 atoms): 97 to 1,047 s each on 16 vCPUs (AMD EPYC, AMD EPYC 9755, Intel Xeon, Intel Xeon 6975P-C).", "r²SCAN+rVV10 relaxation of a molecule in the DFT code, with the learned potential PET-MAD choosing the steps (5 atoms): 18 s on 8 vCPUs (AMD EPYC).", "r²SCAN+rVV10 single point of a molecule in the DFT code, with a search for lower electronic states (5 atoms): 20 s on 8 vCPUs (AMD EPYC).", "r²SCAN+rVV10 search for saddles and their ends in the DFT code, with the learned potential PET-MAD choosing the steps, 2 runs (101 atoms): 663 to 1,112 s each on 16 vCPUs (AMD EPYC, AMD EPYC 9755).", "search for the lowest product with the learned potential PET-MAD and D3(BJ) (101 atoms): 437 s on 16 vCPUs (AMD EPYC).", "rev-vdW-DF2 single point, with a search for lower electronic states, 2 runs (96 to 101 atoms): 62 to 96 s each on 16 vCPUs (AMD EPYC, Intel Xeon).", "RPBE single point, with a search for lower electronic states, 2 runs (96 to 101 atoms): 49 to 59 s each on 16 vCPUs (AMD EPYC, Intel Xeon).", "HSE06-D3(BJ) single point, with a search for lower electronic states (101 atoms): 575 s on 16 vCPUs (AMD EPYC).", "rev-vdW-DF2 single point of a molecule in the DFT code, with a search for lower electronic states (5 atoms): 12 s on 8 vCPUs (AMD EPYC).", "RPBE single point of a molecule in the DFT code, with a search for lower electronic states (5 atoms): 6 s on 8 vCPUs (AMD EPYC).", "HSE06-D3(BJ) single point of a molecule in the DFT code, with a search for lower electronic states (5 atoms): 25 s on 8 vCPUs (AMD EPYC).", "HSE06-D3(BJ) single point, with a search for lower electronic states (96 atoms): 25 s on one H200.", "rev-vdW-DF2 single points on 3 structures in the DFT code, with a search for lower electronic states (101 atoms): 194 s on 16 vCPUs (AMD EPYC).", "RPBE single points on 3 structures in the DFT code, with a search for lower electronic states (101 atoms): 166 s on 16 vCPUs (AMD EPYC).", "HSE06-D3(BJ) single points on 3 structures in the DFT code, with a search for lower electronic states (101 atoms): 76 s on one H200.", "r²SCAN+rVV10 force constants by finite differences in the DFT code, 6 runs (96 to 101 atoms): 642 to 1,432 s each on 16 vCPUs (AMD EPYC, AMD EPYC 9755, Intel Xeon).", "r²SCAN+rVV10 force constants by finite differences in the DFT code (5 atoms): 120 s on 8 vCPUs (AMD EPYC).", "rev-vdW-DF2 single points on 2 structures in the DFT code, with a search for lower electronic states (101 atoms): 199 s on 16 vCPUs (AMD EPYC 9755).", "RPBE single points on 2 structures in the DFT code, with a search for lower electronic states (101 atoms): 184 s on 16 vCPUs (AMD EPYC 9755).", "HSE06-D3(BJ) single points on 2 structures in the DFT code, with a search for lower electronic states (101 atoms): 42 s on one H100."]}